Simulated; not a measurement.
{"series": "SiH2Cl2* → SiHCl2* + H* on MnP-type RhSi(011)", "what_changes": "the layer that covers the face", "about": "These values are gathered from the members' own records, and the series may have further members that aren't given here. A pair of members is compared in the methods that have both. The methods disagree on it if two put it in opposite orders, each by more than any stated margin, and it's otherwise too close to tell if one is within that margin. Signs are counted likewise. A percentage is null where the mean size is within the margin. Agreement between methods doesn't show that they're right.", "quantities": [{"quantity": "the top above the free molecule, in eV", "methods_and_checks": ["Plane-wave PAW DFT. rev-vdW-DF2 made the structures and vibrations, from starts that learned potentials proposed, and r²SCAN+rVV10, optB88-vdW and RPBE are single points on those structures. optB88-vdW is close kin to rev-vdW-DF2, so their agreement shows little. RPBE has no dispersion, so it binds large fragments too weakly, to the slab and to each other. A star marks what is adsorbed. Energies are electronic, with no zero-point energy unless they say so. PET-MAD ran with D3 dispersion. A covered cell keeps its whole layer, and no barrier to getting through that is counted. Against 15 barriers of small molecules on Ru, Rh, Ir and NiAl, derived from measurements (three are those of functionals that match molecular beams, one of them RPBE), the mean absolute error was 0.41 eV (46% of the mean size) in rev-vdW-DF2, 0.50 (55%) in r²SCAN+rVV10, 0.35 (39%) in optB88-vdW and 0.16 (18%) in RPBE. On average rev-vdW-DF2 put the 7 from the gas 0.56 eV (77%) too low, the 5 splittings on the surface 0.29 eV (31%) too low and the 3 recombinations 0.28 eV (22%) too high. In rev-vdW-DF2, 29 differences between them of over 0.2 eV (0.87 on average) were 58% off, and 86% had the right sign. So rev-vdW-DF2 missed our pass mark (0.2 eV and 25%, with differences under 50% off and 85% right in sign). RPBE met it. Trends between faces are barely tested. No measured case had a halogen, a precursor or a large ligand, or was on Mo or a silicide. That check is of clean faces. Among spectators only two values were checked, water's binding among O on Ru and CO's barrier to burning among O on Rh (with 0.44 of a layer, against the measured 0.5), and the mean absolute error was 0.18 eV (20% of the mean size) in rev-vdW-DF2, 0.33 (37%) in r²SCAN+rVV10, 0.18 (21%) in optB88-vdW and 0.27 (30%) in RPBE. These are too few for a pass."], "members": [{"member": "none", "rev-vdW-DF2": -0.48, "r²SCAN+rVV10": -0.54, "optB88-vdW": -0.48, "RPBE": 0.26}, {"member": "CH2CHCH2*, 7 in the cell, or 4.4 a nm²", "note": "The reactants are still whole on both sides of this saddle, so it only changes how they're bound. Its own record lists doubts. ", "rev-vdW-DF2": 0.82, "r²SCAN+rVV10": 0.74, "optB88-vdW": 0.88, "RPBE": 2.5}, {"member": "PF3*, 7 in the cell, or 4.4 a nm²", "note": "Its own record lists doubts.", "rev-vdW-DF2": 0.14, "r²SCAN+rVV10": -0.15, "optB88-vdW": 0.06, "RPBE": 1.64}, {"member": "Cl*, 14 in the cell, or 8.8 a nm²", "note": "Its own record lists doubts.", "rev-vdW-DF2": 0.48, "r²SCAN+rVV10": 0.55, "optB88-vdW": 0.51, "RPBE": 2.19}, {"member": "F*, 16 in the cell, or 10.1 a nm²", "note": "Its own record lists doubts. ", "rev-vdW-DF2": -0.32, "r²SCAN+rVV10": -0.49, "optB88-vdW": -0.42, "RPBE": 0.87}, {"member": "Si*, 20 in the cell, or 12.6 a nm²", "note": "Its own record lists doubts.", "rev-vdW-DF2": 0.03, "r²SCAN+rVV10": 0.02, "optB88-vdW": 0.0, "RPBE": 0.84}], "agreement": {"margin": 0.05, "all methods but RPBE": {"on_each_member's_sign": {"agree": 4, "disagree": 1, "too_close_to_tell": 1}, "on_each_pair's_order": {"agree": 13, "disagree": 1, "too_close_to_tell": 1}}, "all methods": {"on_each_member's_sign": {"agree": 2, "disagree": 3, "too_close_to_tell": 1}, "on_each_pair's_order": {"agree": 12, "disagree": 1, "too_close_to_tell": 2}}, "r²SCAN+rVV10 against rev-vdW-DF2": {"on_each_member's_sign": {"agree": 4, "disagree": 1, "too_close_to_tell": 1}, "on_each_pair's_order": {"agree": 13, "disagree": 1, "too_close_to_tell": 1}, "mean_difference": -0.09, "mean_absolute_difference_as_percent_of_the_mean_size": 30.0, "mean_absolute_difference_in_changes_between_members_as_percent_of_their_mean_size": 25.5}, "optB88-vdW against rev-vdW-DF2": {"on_each_member's_sign": {"agree": 5, "disagree": 0, "too_close_to_tell": 1}, "on_each_pair's_order": {"agree": 15, "disagree": 0}, "mean_difference": -0.02, "mean_absolute_difference_as_percent_of_the_mean_size": 13.2, "mean_absolute_difference_in_changes_between_members_as_percent_of_their_mean_size": 12.9}, "RPBE against rev-vdW-DF2": {"on_each_member's_sign": {"agree": 3, "disagree": 2, "too_close_to_tell": 1}, "on_each_pair's_order": {"agree": 14, "disagree": 0, "too_close_to_tell": 1}, "mean_difference": 1.27, "mean_absolute_difference_as_percent_of_the_mean_size": 336.1, "mean_absolute_difference_in_changes_between_members_as_percent_of_their_mean_size": 86.2}}}]}